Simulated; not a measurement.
{"conductor": "HfN (rock salt)", "space_group": "Fm-3m (225)", "shape": "a free-standing wire along [100]", "atoms_in_the_bare_cut's_repeat": "Hf3N3", "nominal_diameter_nm_at_r²SCAN's_lattice": 0.44, "series": ["The wires of HfN (rock salt) along [100]"], "about": "The ballistic conductance counts the channels that are open along the current, with the atoms at rest. It's the most that this perfect periodic structure could pass, with ideal contacts, and isn't a resistivity: a real line conducts far less once it's longer than a mean free path, and roughness can scatter its surface's states most.", "method": "Plane-wave PAW DFT in VASP, in r²SCAN, PBEsol, RPBE and PBEsol+SOC, at 450 eV, with the datasets N and Hf_pv, about 11 Å of vacuum and no dipole correction. The structure is r²SCAN's, and in PBEsol and RPBE it's scaled evenly to that method's own bulk volume, without being relaxed again. PBEsol+SOC adds spin–orbit coupling to PBEsol's converged potential, without further self-consistency. The self-consistent run, which gives the work function, has a Gaussian smearing of 0.06 eV, and k-points that span 60 Å or more. In its fixed potential we took the bands and their slopes at 62 k-points in r²SCAN, on a mesh that is 7 times as fine near the Fermi level. Our own script then continued each level linearly across its cell of that mesh, found the chemical potential at 300 K, and averaged the number of open channels over the electrons' energies. The bulk's values are calculated likewise, along the same direction. The nominal diameter and cross-section are those of a cylinder that holds the conductor's atoms at the bulk's mean volume for an atom. The excess energy is at 0 K, over as much of the bulk crystal as its atoms make. 1 fΩ m² is 10⁻¹⁵ Ω m², and one quantum is 77.5 µS.", "structure_found_by": "Of the round cuts of about this diameter through the crystal, we took the one that breaks the fewest bonds for its girth and keeps near the formula, by a count of bonds and not by DFT. It keeps r²SCAN's bulk lattice along its axis, in the shortest repeat. PBEsol relaxed all its atoms, both as cut and from a shaken start with no symmetry. The shaken one ended no lower, to within 4 meV, so r²SCAN then relaxed the other. Longer repeats and other packings weren't searched, so it needn't be the lowest form, and a real wire might reconstruct or break up. r²SCAN's relaxation has 0.1 eV of smearing, and k-points that span 80 Å or more. With those it also tried a start with parallel moments and one with mixed signs. No moment of 0.1 μB stayed that lowers the cell by 3 meV. r²SCAN's final run at that structure had no spin and a conductance along [100] of 0.703 per fΩ m². Another start ended 6 meV lower, with a largest moment of 0.03 μB and a conductance along [100] of 0.707 per fΩ m². On k-points that span 150 Å, a new start gained 7.0 meV at best. We then relaxed it once more, from that other start, with those k-points and the final run's smearing, and with each stage taking the last one's density. It then lay 8 meV below the first of those two states. The results are all at this last structure, where the other methods have no spin, unless a start from r²SCAN's moments, scaled up, ended over 3 meV lower, and a gain of under 30 meV held on denser k-points (PBEsol+SOC had no such start). Another magnetic order may be lower still.", "tests": "Our sums gave free electrons' exact conductance within 1% in one, two and three dimensions, but they can miscount at a node or a small gap, usually upwards, unless the mesh there is very fine. Several metals' bulk conductances are within about 1% of those that a second code, our DFT code, gave by another method, and CoSi's and CuAl2's within 3%. A finer mesh moved most tested bulks' by at most about 1%. In six wires, of Cu, Ru, Mo, NiAl, CoSi and NbAs, a cutoff of 600 eV, 5 Å more vacuum or denser k-points in the self-consistent run moved r²SCAN's conductance by at most 1.3%, its excess energy by 0.2% and its work function by 0.09 eV (2%). Two other settings matter more. ", "lab_check": "The conductance hasn't been checked against measurements. The work functions missed our check, on 24 clean faces of ten elements, in films of 1.5 nm or more, against Derry, Kern and Worth's recommended values (as arXiv:1902.07811 quotes them). On average r²SCAN's were 0.28 eV (5.9%) off, PBEsol's 0.20 eV (4.2%) and RPBE's 0.41 eV (8.7%), mostly too low, where our mark was 5%. Their changes between faces were 38 to 43% off, against a mark of 35%, though about 89% had the right sign.", "doubts": ["Some of these results are doubtful; see the notes after them."], "results": {"r²SCAN": {"ballistic_conductance_along": {"[100]": {"in_quanta_of_2e2_over_h": 1.4, "per_area_of_the_cross_section_per_fOhm_m2": 0.713, "the_bulk's_per_fOhm_m2": 1.07, "over_the_bulk's": 0.666, "quanta_with_the_chemical_potential_shifted_by_eV": {"-0.2": 1.0, "-0.1": 1.04, "+0.1": 1.52}, "percent_in_the_up_spin": 64, "conductivity_over_the_bulk's_if_all_states_had_one_lifetime": 0.33}}, "density_of_states_at_the_chemical_potential_per_eV_and_atom_of_the_conductor": 0.546, "the_bulk's_density_of_states": 0.293, "work_function_eV": 2.59, "excess_energy_eV_per_atom": 1.645, "excess_energy_per_nominal_surface_J_m2": 2.54, "moments_in_the_atoms'_spheres_muB": {"least": 0.0, "most": 0.03, "sum": 0.06}}, "PBEsol": {"lengths_scaled_by": 0.9955, "ballistic_conductance_along": {"[100]": {"in_quanta_of_2e2_over_h": 1.37, "per_area_of_the_cross_section_per_fOhm_m2": 0.702, "the_bulk's_per_fOhm_m2": 1.08, "over_the_bulk's": 0.651, "quanta_with_the_chemical_potential_shifted_by_eV": {"-0.2": 1.0, "-0.1": 1.01, "+0.1": 1.96, "+0.2": 1.99}, "conductivity_over_the_bulk's_if_all_states_had_one_lifetime": 0.326}}, "density_of_states_at_the_chemical_potential_per_eV_and_atom_of_the_conductor": 0.711, "the_bulk's_density_of_states": 0.297, "work_function_eV": 2.76, "excess_energy_eV_per_atom": 1.714, "excess_energy_per_nominal_surface_J_m2": 2.67}, "RPBE": {"lengths_scaled_by": 1.0108, "ballistic_conductance_along": {"[100]": {"in_quanta_of_2e2_over_h": 1.4, "per_area_of_the_cross_section_per_fOhm_m2": 0.696, "the_bulk's_per_fOhm_m2": 1.04, "over_the_bulk's": 0.668, "quanta_with_the_chemical_potential_shifted_by_eV": {"-0.2": 1.0, "-0.1": 1.01, "+0.1": 1.97, "+0.2": 1.99}, "conductivity_over_the_bulk's_if_all_states_had_one_lifetime": 0.306}}, "density_of_states_at_the_chemical_potential_per_eV_and_atom_of_the_conductor": 0.773, "the_bulk's_density_of_states": 0.315, "work_function_eV": 2.59, "excess_energy_eV_per_atom": 1.346, "excess_energy_per_nominal_surface_J_m2": 2.03}, "PBEsol+SOC": {"lengths_scaled_by": 0.9955, "ballistic_conductance_along": {"[100]": {"in_quanta_of_2e2_over_h": 1.37, "per_area_of_the_cross_section_per_fOhm_m2": 0.704, "the_bulk's_per_fOhm_m2": 1.05, "over_the_bulk's": 0.671, "quanta_with_the_chemical_potential_shifted_by_eV": {"-0.2": 1.0, "-0.1": 1.01, "+0.1": 1.96, "+0.2": 2.0}, "conductivity_over_the_bulk's_if_all_states_had_one_lifetime": 0.335}}, "density_of_states_at_the_chemical_potential_per_eV_and_atom_of_the_conductor": 0.727, "the_bulk's_density_of_states": 0.295}}, "agreement_on_the_conductance_per_area": {"[100]": {"range_across_methods_as_percent_of_their_mean": 2, "it_is": "below the bulk's in every method"}}, "inside_the_wire": {"about": "In r²SCAN. The shares of the conductance along [100] weigh each state by its projections on the atoms' spheres, which favour d orbitals.", "a_bond_joins_atoms_of_the_ideal_cut_within_A": 2.7, "percent_of_the_bulk's_bonds_lost": 44, "mean_change_in_a_bond's_length_percent": -3.7, "widest_distance_across_between_nuclei_A": 3.2, "percent_of_atoms_that_lost_a_bond": 100, "percent_of_the_conductance_on_those": 100}, "structure_in_r²SCAN": {"repeat_A": [[4.5065, 0.0, 0.0]], "currents'_directions": {"[100]": [1.0, 0.0, 0.0]}, "atoms_A": [["Hf", 0.0, 2.769, 6.235], ["N", 2.253, 2.665, 6.235], ["Hf", 2.253, 4.155, 4.81], ["Hf", 2.253, 4.155, 7.661], ["N", 0.0, 3.928, 4.618], ["N", 0.0, 3.928, 7.853]]}, "notes_on_the_results": {"doubts": ["It has moments in r²SCAN, unlike the bulk in these runs. r²SCAN tends to overestimate a metal's moments, so they may be too large or spurious.", "Only r²SCAN's values are of a state with spin, as the other methods' final runs have none, which is part of their spread.", "In r²SCAN two starts ended in different states of the spins, and this is the lowest that we found."]}, "run_times": ["r²SCAN relaxation of a bulk crystal, in VASP, 2 runs (2 atoms): 39 to 47 s each on 16 vCPUs (AMD EPYC, Intel Xeon).", "r²SCAN bands of a bulk crystal, in VASP (2 atoms): 215 s on 16 vCPUs (AMD EPYC).", "PBEsol relaxation of a bulk crystal, in VASP, 2 runs (2 atoms): 14 to 15 s each on 16 vCPUs (AMD EPYC, Intel Xeon).", "PBEsol bands of a bulk crystal, in VASP (2 atoms): 119 s on 16 vCPUs (AMD EPYC).", "RPBE relaxation of a bulk crystal, in VASP, 2 runs (2 atoms): 7 to 13 s each on 16 vCPUs (AMD EPYC).", "RPBE bands of a bulk crystal, in VASP (2 atoms): 96 s on 16 vCPUs (Intel Xeon).", "PBEsol bands with spin–orbit coupling of a bulk crystal, in VASP (2 atoms): 427 s on 16 vCPUs (Intel Xeon).", "PBEsol relaxation of a wire, in VASP, 2 runs (6 atoms): 59 to 75 s each on 16 vCPUs (AMD EPYC, Intel Xeon).", "r²SCAN relaxation of a wire, in VASP (6 atoms): 165 s on 16 vCPUs (AMD EPYC).", "r²SCAN single point of a wire, in VASP, 8 runs (6 atoms): 65 to 5,471 s each on 16 vCPUs (AMD EPYC, Intel Xeon).", "r²SCAN bands of a wire, in VASP, 2 runs (6 atoms): 851 to 3,098 s each on 16 vCPUs (AMD EPYC).", "r²SCAN single point of a bulk crystal, in VASP (2 atoms): 57 s on 16 vCPUs (AMD EPYC).", "PBEsol bands of a wire, in VASP, 2 runs (6 atoms): 163 to 178 s each on 16 vCPUs (AMD EPYC, Intel Xeon).", "PBEsol single point of a bulk crystal, in VASP (2 atoms): 23 s on 16 vCPUs (Intel Xeon).", "RPBE bands of a wire, in VASP, 2 runs (6 atoms): 130 to 152 s each on 16 vCPUs (AMD EPYC, Intel Xeon).", "RPBE single point of a bulk crystal, in VASP (2 atoms): 27 s on 16 vCPUs (AMD EPYC).", "PBEsol bands with spin–orbit coupling of a wire, in VASP, 2 runs (6 atoms): 435 to 1,018 s each on 16 vCPUs (AMD EPYC, Intel Xeon).", "r²SCAN relaxation and then bands of a wire, in VASP (6 atoms): 2,322 s on 16 vCPUs (Intel Xeon).", "PBEsol single point of a wire, in VASP (6 atoms): 71 s on 16 vCPUs (AMD EPYC).", "RPBE single point of a wire, in VASP (6 atoms): 54 s on 16 vCPUs (Intel Xeon)."]}